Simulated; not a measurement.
{"formula": "Ba3GeO5", "space_group": "I4/mcm", "property": "elastic stiffness", "method": {"name": "r²SCAN, from the stresses under strains of about 1% with the atoms relaxed, at 0 K", "program": "dft", "known_error": "In our tests of r²SCAN on semiconductors and insulators without moments, the bulk modulus was typically 6% from the measured one (167 crystals), and the shear modulus 4%, mostly too high (57)."}, "notes": ["The constants are the independent ones, in Voigt's notation, with x along a and y in the plane of a and b.", "The first three moduli are a polycrystal's, as Hill's means of Reuss's and Voigt's bounds, and they give the sound speeds and the Debye temperature. The hydrostatic bulk modulus is a single crystal's, in the limit of zero pressure. The minimum conductivity is Cahill's estimate of what vibrations alone would carry in the same solid fully disordered, at high temperature, and isn't the crystal's.", "An elastically stable crystal can still have unstable vibrations.", "The remaining notes are on the crystal's structure and ground state.", "The gap in r²SCAN is typically 20 to 30% too narrow, by our tests."], "structure": {"cell": {"a": 7.316, "c": 11.639}, "sites": [["Ba", "4a", 0, 0, 0.25], ["Ba", "8h", 0.1819, 0.6819, 0], ["Ge", "4b", 0, 0.5, 0.25], ["O", "4c", 0, 0, 0], ["O", "16l", 0.1348, 0.6348, 0.3424]], "relaxed_in": "r²SCAN", "starting_structure": "a calculated one from the Materials Project"}, "values": {"bulk_modulus_GPa": 78.0, "shear_modulus_GPa": 39.3, "young_modulus_GPa": 101, "poisson_ratio": 0.28, "elastically_stable": true, "elastic_constants_GPa": {"C11": 115, "C12": 45.2, "C13": 64.8, "C33": 130, "C44": 53.0, "C66": 36.2}, "density_g_per_cm3": 6.02, "hydrostatic_bulk_modulus_GPa": 77.2, "bulk_modulus_bounds_GPa": [77.2, 78.8], "shear_modulus_bounds_GPa": [37.8, 40.8], "universal_anisotropy_index": 0.41, "bulk_over_shear_modulus": 1.99, "young_moduli_along_x_y_z_GPa": [80.7, 80.7, 77.6], "linear_compressibilities_along_x_y_z_per_TPa": [5.25, 5.25, 2.46], "longitudinal_sound_speed_km_per_s": 4.65, "transverse_sound_speed_km_per_s": 2.56, "mean_sound_speed_km_per_s": 2.85, "debye_temperature_K": 328, "minimum_lattice_thermal_conductivity_W_per_m_K": 0.81}, "measured": ["Measured on Ba3GeO5 (tetragonal): density 5.79 g/cm³."], "ground_state": {"method": "r²SCAN", "program": "dft", "energy_above_hull_meV_per_atom": 0, "magnetic_order": "none"}, "run_times": {"this_property": ["r²SCAN relaxation in a fixed cell for the elastic constants, 5 runs (18 atoms, 75 k-points): from 9 s (3 steps) to 41 s (8 steps) on 16 vCPUs (AMD EPYC), summing to 2.5 min."]}}